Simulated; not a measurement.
{"formula": "SiC", "space_group": "P3m1", "property": "a calculation that gave no result", "of": {"calculation": "a switching path"}, "method": {"name": "a switching path, for the crystal as relaxed in r²SCAN", "program": "The DFT code for the ground state"}, "notes": ["The remaining notes are on the crystal's structure and ground state.", "The gap in r²SCAN is typically 20 to 30% too narrow, by our tests."], "structure": {"cell": {"a": 3.078, "c": 98.218}, "sites": [["Si", "1a", 0, 0, 0], ["Si", "1a", 0, 0, 0.0513], ["Si", "1a", 0, 0, 0.1026], ["Si", "1a", 0, 0, 0.1539], ["Si", "1a", 0, 0, 0.2565], ["Si", "1a", 0, 0, 0.3078], ["Si", "1a", 0, 0, 0.4103], ["Si", "1a", 0, 0, 0.4616], ["Si", "1a", 0, 0, 0.5129], ["Si", "1a", 0, 0, 0.5898], ["Si", "1a", 0, 0, 0.6923], ["Si", "1a", 0, 0, 0.7437], ["Si", "1a", 0, 0, 0.8462], ["Si", "1a", 0, 0, 0.8975], ["Si", "1b", "1/3", "2/3", 0.0256], ["Si", "1b", "1/3", "2/3", 0.1282], ["Si", "1b", "1/3", "2/3", 0.1796], ["Si", "1b", "1/3", "2/3", 0.2309], ["Si", "1b", "1/3", "2/3", 0.3334], ["Si", "1b", "1/3", "2/3", 0.3847], ["Si", "1b", "1/3", "2/3", 0.4872], ["Si", "1b", "1/3", "2/3", 0.5385], ["Si", "1b", "1/3", "2/3", 0.6411], ["Si", "1b", "1/3", "2/3", 0.718], ["Si", "1b", "1/3", "2/3", 0.7949], ["Si", "1b", "1/3", "2/3", 0.8718], ["Si", "1b", "1/3", "2/3", 0.9487], ["Si", "1c", "2/3", "1/3", 0.0769], ["Si", "1c", "2/3", "1/3", 0.2052], ["Si", "1c", "2/3", "1/3", 0.2821], ["Si", "1c", "2/3", "1/3", 0.359], ["Si", "1c", "2/3", "1/3", 0.4359], ["Si", "1c", "2/3", "1/3", 0.5642], ["Si", "1c", "2/3", "1/3", 0.6154], ["Si", "1c", "2/3", "1/3", 0.6667], ["Si", "1c", "2/3", "1/3", 0.7693], ["Si", "1c", "2/3", "1/3", 0.8206], ["Si", "1c", "2/3", "1/3", 0.9231], ["Si", "1c", "2/3", "1/3", 0.9744], ["C", "1a", 0, 0, 0.0321], ["C", "1a", 0, 0, 0.0834], ["C", "1a", 0, 0, 0.1347], ["C", "1a", 0, 0, 0.2372], ["C", "1a", 0, 0, 0.2885], ["C", "1a", 0, 0, 0.391], ["C", "1a", 0, 0, 0.4423], ["C", "1a", 0, 0, 0.4936], ["C", "1a", 0, 0, 0.5705], ["C", "1a", 0, 0, 0.6731], ["C", "1a", 0, 0, 0.7244], ["C", "1a", 0, 0, 0.8269], ["C", "1a", 0, 0, 0.8782], ["C", "1a", 0, 0, 0.9808], ["C", "1b", "1/3", "2/3", 0.0064], ["C", "1b", "1/3", "2/3", 0.109], ["C", "1b", "1/3", "2/3", 0.1604], ["C", "1b", "1/3", "2/3", 0.2116], ["C", "1b", "1/3", "2/3", 0.3141], ["C", "1b", "1/3", "2/3", 0.3654], ["C", "1b", "1/3", "2/3", 0.4679], ["C", "1b", "1/3", "2/3", 0.5193], ["C", "1b", "1/3", "2/3", 0.6218], ["C", "1b", "1/3", "2/3", 0.6987], ["C", "1b", "1/3", "2/3", 0.7756], ["C", "1b", "1/3", "2/3", 0.8525], ["C", "1b", "1/3", "2/3", 0.9295], ["C", "1c", "2/3", "1/3", 0.0577], ["C", "1c", "2/3", "1/3", 0.1859], ["C", "1c", "2/3", "1/3", 0.2628], ["C", "1c", "2/3", "1/3", 0.3397], ["C", "1c", "2/3", "1/3", 0.4166], ["C", "1c", "2/3", "1/3", 0.5449], ["C", "1c", "2/3", "1/3", 0.5962], ["C", "1c", "2/3", "1/3", 0.6475], ["C", "1c", "2/3", "1/3", 0.75], ["C", "1c", "2/3", "1/3", 0.8013], ["C", "1c", "2/3", "1/3", 0.9039], ["C", "1c", "2/3", "1/3", 0.9552]], "relaxed_in": "r²SCAN", "starting_structure": "a calculated one from the Materials Project"}, "ground_state": {"method": "r²SCAN", "program": "dft", "energy_above_hull_meV_per_atom": 0, "magnetic_order": "none"}, "notes_on_the_results": {"notes": ["The polarisation would be the change from a reference, a non-polar structure halfway to the reversed crystal, and each near one that DFT was given couldn't be relaxed, or changed too far as it relaxed. The search went on to far references, which take a large shear, or a shift of over 1.2 Å for some atom or 0.56 Å as a root mean square, but any that DFT was given couldn't be relaxed, or changed too far as it relaxed. Of six far references that were found, DFT was given only the one that a learned potential, PET-OMat, chose after relaxing each itself. No value here is the potential's."]}, "run_times": {"this_calculation": ["r²SCAN relaxation, 14 runs (78 atoms): from 2.2 min (144 k-points, 5 steps) to 14 min (64 k-points, 22 steps) on 16 vCPUs, summing to 63 min.", "r²SCAN single point, 7 runs (78 atoms, 256 k-points): 83 s to 2.5 min each on 16 vCPUs (AMD EPYC), summing to 14 min.", "The learned potential PET-OMat, screening of polarisation-switching paths (78 atoms, 6 paths): 2.1 min on 4 vCPUs (Intel Xeon).", "Together these used 21 vCPU-hours."]}}